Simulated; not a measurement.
{"formula": "SrPd2P", "space_group": "Pnma", "property": "electric field gradients and quadrupole couplings", "method": {"name": "r²SCAN", "program": "dft", "known_error": "In our tests on 74 crystals, 83 quadrupole couplings of various elements lay typically 10% from the measured ones, and within 25% four times in five, though small ones can be far off."}, "notes": ["The gradients are for atoms at rest. Vzz is the tensor's principal value of largest size. A coupling is the size of eQVzz/h, for the isotope's tabulated quadrupole moment Q (Stone, IAEA, INDC(NDS)-0833, 2021)."], "caution": "Some of these results are doubtful; see the notes after them.", "structure": {"cell": {"a": 7.691, "b": 6.851, "c": 5.693}, "sites": [["Sr", "4c", 0.0224, 0.25, 0.1316], ["Pd", "8d", 0.1688, 0.0505, 0.5902], ["P", "4c", 0.3629, 0.25, 0.858]], "relaxed_in": "r²SCAN", "starting_structure": "a guess, made by putting other elements into a known structure and scaling its cell"}, "values": {"sites": {"Sr": {"Vzz_1e21_V_per_m2": 5.35, "asymmetry": 0.48, "Vzz_axis": "along b", "isotope": "87Sr", "quadrupole_coupling_size_MHz": 39.4, "highest_NQR_line_MHz": 6.45}, "Pd": {"Vzz_1e21_V_per_m2": null}, "P": {"Vzz_1e21_V_per_m2": -3.76, "asymmetry": 0.94}}}, "ground_state": {"method": "r²SCAN", "program": "dft", "energy_above_hull_meV_per_atom": 121, "magnetic_order": "none"}, "notes_on_the_results": {"notes": ["In 10²¹ V/m², Vzz comes out as +7.65 (asymmetry 0.86) at Pd. That isn't given as a value, since it's what is left of large parts that cancel, on which our codes have disagreed.", "At P, a coarser mesh of k-points may change the gradient by up to a quarter, or by 0.04 × 10²¹ V/m² where it is small.", "Where the asymmetry is near 1, Vzz's sign and axis say little."]}, "run_times": {"this_property": ["r²SCAN single point with electric field gradients, 2 runs (16 atoms): 9 s (300 k-points) and 18 s (672 k-points) on 16 vCPUs (AMD EPYC)."]}}